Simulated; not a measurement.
{"formula": "Fe3Rh2", "space_group": "P4/mmm", "property": "optical response and colour of a metal", "method": {"name": "r²SCAN", "program": "dft", "known_error": "In our tests on 21 metals, its reflectance near 633 nm missed the measured one by 4 percentage points in the median, but by 19 to 28 in copper, TiN and AuAl₂, and in an earlier test by 38 in VN."}, "notes": ["The spectrum is that of independent particles, without local fields or spin–orbit coupling. The free electrons' damping isn't calculated, but taken as 0.1 eV. The transitions between bands are smeared by 0.1 eV, and their lifetimes, which would smooth peaks and dips, are left out.", "A reflectance is a flat surface's at normal incidence, and the colour is that of its mirror reflection in daylight. They and ε are means over polarisations. The film is free-standing and has that mean ε, and the sunlight is AM1.5G. The sphere is far smaller than the wavelength, and a value for a range is a mean over photon energy. The dip is the lowest clear local minimum from 390 to 750 nm, and its place is only rough.", "These are the figures of the magnetic order that is given, and can change much with that order. The plasma energy and colour can be far off if the moments are false.", "The lowest plasmon is taken as the first energy at which ε₁ rises through zero with an ε₂ under 2, or under 5 if that zero is sharp. The strongest peak of energy loss can lie far higher. Over 8 eV ε₁ often grazes zero, so the plasmon can be many eV wide, and another zero could have counted. Its energy hasn't been tested against measurement.", "The remaining notes are on the crystal's structure and ground state.", "r²SCAN puts the magnetic metals Cr, Fe and Co too low in energy beside many of their compounds, so one that has been made can seem unstable, most of all where that element is among its competing phases.", "r²SCAN can give a metal moments that are too large, or that the real one lacks, and can choose the wrong order."], "caution": "The crystal's structure or ground state is in some doubt; see the notes after the results.", "structure": {"cell": {"a": 2.964, "c": 14.884}, "sites": [["Fe", "1a", 0, 0, 0], ["Fe", "1d", 0.5, 0.5, 0.5], ["Fe", "2g", 0, 0, 0.2044], ["Fe", "2g", 0, 0, 0.4074], ["Rh", "2h", 0.5, 0.5, 0.1017], ["Rh", "2h", 0.5, 0.5, 0.3043]], "relaxed_in": "r²SCAN", "starting_structure": "a calculated one from the Alexandria database"}, "values": {"unscreened_plasma_energy_of_free_electrons_eV": 4.96, "least_unscreened_plasma_energy_over_polarisations_eV": 4.72, "polarisation_of_plasmon_and_onset": "none, as they are those of the mean ε", "lowest_plasmon_eV": 8.7, "interband_onset_eV": null, "reflectance_percent": {"450 nm": 60, "550 nm": 57, "633 nm": 56, "650 nm": 55}, "permittivity_at_633_nm": {"ε1": 6.8, "ε2": 28}, "dip_in_reflectance": {"wavelength_nm": 750, "reflectance_percent": 52}, "interband_ε2": {"0.5 eV": 42, "0.75 eV": 36, "1 eV": 32, "1.25 eV": 25, "1.5 eV": 22, "2 eV": 28, "3 eV": 21, "5 eV": 6.4}, "colour_CIELAB": {"L*": 80, "a*": 0, "b*": -2, "C*": 2}, "sunlight_absorbed_by_an_opaque_piece_percent": 40, "daylight_through_a_10_nm_film_percent": 15, "width_of_hyperbolic_range_eV": 0.0, "absorption_of_a_small_sphere_in_water_um2_per_um3": {"400 to 700 nm": 9.9, "700 to 1350 nm": 5.1}, "mean_interband_ε2_from_800_to_2500_nm": 30}, "ground_state": {"method": "r²SCAN", "program": "dft", "energy_above_hull_meV_per_atom": 7, "magnetic_order": "ferromagnetic"}, "notes_on_the_results": {"notes": ["The free electrons' plasma energy is 4.96 eV (5.1 across c and 4.7 along c). The mean ε₁ first rises through zero at 1.33 eV, but with an ε₂ of 25 that is too damped to count as a plasmon. The lowest zero that is sharp, or has little loss, is the plasmon at 8.70 eV.", "Up to 8 eV, the mean ε₂ of the transitions between bands has a local peak of 28 at 2.3 eV. It is already over 1 at 0.3 eV, the lowest energy that is looked at, so no onset is given. A clear window, in which it stays under 1 just above the plasmon, is looked for only where the plasmon lies under 5 eV.", "The absorption of a small sphere of it in water has no strong, clear peak between 0.5 and 5 eV, but rises to 77 μm² per μm³ by 5 eV. The sphere's plasmon needs ε₁ near −3.5 and a small ε₂.", "From 1.29 eV to 1.39 eV, ε₁ is negative for one polarisation and positive for another. But to count as hyperbolic it has to be larger in size than ε₂ in both, and no such range is 0.05 eV wide. Within that stretch it comes nearest at 1.35 eV, where ε is 1.6 + 25i across c and −1.6 + 24i along c.", "The remaining notes are on the crystal's structure and ground state.", "The ground state leaves out spin–orbit coupling, which is strong on Rh, and can change or remove the moments, and with them the order and any gap."]}, "run_times": {"this_property": ["r²SCAN single point with independent-particle optics (10 atoms, 676 k-points, 338-point k-mesh for the optics, 187 bands, k·p interpolation between the k-points, spin-polarised): 5.5 min on 4 vCPUs (Intel Xeon)."]}}